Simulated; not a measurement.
{"formula": "MgTiO3", "space_group": "R-3", "property": "the gap and the moments in a hybrid functional", "method": {"name": "a hybrid functional, starting from the crystal as relaxed in r²SCAN", "program": "dft", "settings": {"hybrid": "r2SCANh"}, "run_in": "r²SCANh", "as_run": ["The DFT code calculated the crystal as relaxed in r²SCAN, with no atom moved, in r²SCANh, which has 10% exact exchange at every range, with the rest of exchange and correlation from r²SCAN."], "in_general": "Bands and any moments are made self-consistent in the hybrid from the ground state's magnetic order, with atoms held and without spin–orbit coupling. The less a crystal screens, the more exact exchange it needs. In our tests against 125 nonmagnetic solids' measured gaps, HSE06 was mostly nearer where PBE0 gave under 5 eV, which averaged 0.5 too wide. PBE0 was nearer above. Beyond 6.5 eV both fell short. The DFT code gives the levels and the moments, and our own scripts find the band edges among them."}, "notes": ["The DFT code calculated the crystal as relaxed in r²SCAN, with no atom moved, in r²SCANh, which has 10% exact exchange at every range, with the rest of exchange and correlation from r²SCAN."], "structure": {"cell": {"a": 5.054, "c": 13.879}, "sites": [["Mg", "6c", 0, 0, 0.1454], ["Ti", "6c", 0, 0, 0.356], ["O", "18f", 0.0177, 0.3717, 0.92]], "relaxed_in": "r²SCAN", "starting_structure": "a measured one from the Crystallography Open Database"}, "values": {"band_gap_by_r²SCANh_in_eV": 4.98}, "notes_on_the_results": {"notes": ["Band gap (r²SCANh): 4.98 eV, indirect, from a point near k = (0.43, −0.41, 0.33) to a point near k = (0.17, 0.33, 0.46). At their nearest, the two edges' k-points lie 0.24 Å⁻¹ apart. The least direct gap is 4.99 eV, at a point near k = (0.02, 0.43, 0.33). r²SCAN's own gap is 4.06 eV, and its least direct gap is 4.07 eV. Here k is in the reciprocal axes of the conventional cell."]}, "run_times": {"this_calculation": ["r²SCANh single point with band energies (10 atoms, 4×4×4 k-mesh, bands at 4 k-points): 14 s on 16 vCPUs (Intel Xeon)."]}}